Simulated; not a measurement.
{"formula": "La2SbS", "space_group": "R-3m", "property": "plasma frequency and Fermi velocity", "method": {"name": "r²SCAN+rVV10", "program": "The DFT code and BoltzTraP2 26.3.1", "known_error": "In our tests on 28 metals, its plasma frequencies missed the measured ones by 13% in the median and were mostly too high, most of all in the magnets Fe and FeSn, at 1.7 and 2.6 times the measured."}, "notes": ["BoltzTraP2 interpolated the bands from 169 irreducible k-points. The sums over the Fermi surface are at 300 K, without spin–orbit coupling. The plasma frequency is Drude's, unscreened. All electrons are taken to have one mean free path λ, which isn't calculated. Correlations that make electrons heavier are left out."], "values": {"plasma_frequency_eV": 3.51, "rms_fermi_velocity_1e5_m_per_s": 5.53, "resistivity_times_mean_free_path_1e-16_ohm_m2": 22.7, "lowest_plasma_frequency_eV": 3.38, "highest_plasma_frequency_eV": 3.76, "resistivity_times_mean_free_path_along_best_axis_1e-16_ohm_m2": 19.6, "resistivity_times_mean_free_path_along_worst_axis_1e-16_ohm_m2": 24.8}, "structure": {"cell": {"a": 4.399, "c": 21.365}, "sites": [["La", "6c", 0, 0, 0.2433], ["Sb", "3a", 0, 0, 0], ["S", "3b", 0, 0, 0.5]], "relaxed_in": "r²SCAN+rVV10", "starting_structure": "a calculated one from the Alexandria database"}, "ground_state": {"method": "r²SCAN+rVV10", "program": "dft", "energy_above_hull_meV_per_atom": 39, "magnetic_order": "none"}, "notes_on_the_results": {"notes": ["The plasma frequency is 3.38 eV in the ab plane and 3.76 along c, with a root mean square of 3.51. On their own k-mesh, these sums have 0.46 states per eV and atom at the Fermi level.", "The resistivity times λ is 24.8 × 10⁻¹⁶ Ω m² in the ab plane and 19.6 along c, with a harmonic mean of 22.7."]}, "run_times": {"this_property": ["r²SCAN+rVV10 single point with band energies, 2 runs (4 atoms, 392 k-points): 10 s (bands at 88 k-points) and 13 s (bands at 169 k-points) on 4 vCPUs (AMD EPYC).", "r²SCAN+rVV10 single point with band energies (4 atoms, 392 k-points, bands at 320 k-points): 8 s on 16 vCPUs (AMD EPYC).", "BoltzTraP2, band interpolation and Boltzmann transport, 2 runs (4 atoms, 2 bands): 3 s (88 irreducible k-points) and 3 s (169 irreducible k-points) on 4 vCPUs (Intel Xeon).", "Together these used 4.1 vCPU-minutes."]}}